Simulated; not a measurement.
{"guest": "Ge", "face": "ZrSi₂(021)", "about": "Ge in place of Si, from the face inwards. That bears on whether it gathers at the face of a growing film of ZrSi2, or is buried in it. The face was cut from the crystal with a = 3.70, b = 14.79, c = 3.67 Å, with Si outermost.", "method": "Plane-wave PAW DFT in VASP 6.6.1, with its usual datasets at 450 eV. rev-vdW-DF2 made the structures, from the proposals of the learned potential PET-MAD. RPBE, BEEF-vdW and r²SCAN+rVV10 are single points on those, with all lengths scaled to each one's own lattice. The face is an ideal one, in a small cell with no other defect, and energies are electronic unless they say otherwise. The slab is Zr16Si32, 12.2 Å thick with its lowest 16 atoms held, in a cell of 0.61 nm² by 25.7 Å. Its k-mesh is 3×3 for structures and 4×5 shifted for energies, which are extrapolated from a Gaussian smearing of 0.2 eV, and have a dipole correction. The slab's runs have no spin, and each state was tested for a magnet from one start in rev-vdW-DF2. Against rev-vdW-DF2's, lengths are +0.7% in RPBE, +0.0% in BEEF-vdW, -0.2% in r²SCAN+rVV10. The guest is counted from solid Ge, and the atom that it replaces from solid Si, which needn't be in equilibrium with this compound.", "search": "One Si atom was replaced in each of 4 of its planes, which belong to 2 unlike sublattices. Energies are compared within each. At each site, PET-MAD relaxed 32 starts up to 1.5 Å off the site, and DFT the lowest one or two that stayed within 2.4 Å of it and left the other atoms on theirs. Any structure in which whole planes of the film had slid was set aside, even if lower, since these values are for the unfaulted film. The guest may be lower between the atoms, on top of the face, or where a neighbour has filled the site, none of which is sought here, and nor is any barrier.", "known_errors": ["Our check against measurements, mostly quoted ones, had only lone atoms in pure metals, with no halogen and only two on a lattice site. It added the interstitials' zero-point energies. For the deepest H's energy against the enthalpy of solution in the bulk, in 14 cases (H), rev-vdW-DF2 was off by a mean 0.11 eV (24% of their mean size), and by 21% in the changes between them, which met our mark. The first figure is 42% in RPBE, 52% in BEEF-vdW and 23% in r²SCAN+rVV10. For the face's state against the deepest, beside the enthalpy of segregation, in 15 cases (C, S, Si and H), rev-vdW-DF2 was off by a mean 0.29 eV (23% of their mean size), and by 56% in the changes between them, which missed our mark. The first figure is 25% in RPBE, 25% in BEEF-vdW and 30% in r²SCAN+rVV10. Those on a lattice site were off by 0.70 eV (50%) and 0.75 eV (79%), against measurements that we had marked beforehand as weak.", "In random samples, the differences between a case's states and tops moved by a mean 0.01 eV (1% of their mean size) and at most 0.10 eV, in 174 cases, with two more k-points each way in rev-vdW-DF2. Lone atoms' formation energies then moved by a mean 0.01 eV (1% of their mean size) and at most 0.14 eV, in 171 cases. The Bader charges' grid wasn't tested.", "Our DFT code, a second code with its own datasets, differed on the energies between states and tops by a mean 0.02 eV (1% of their mean size) and at most 0.14 eV, in 122 cases, and in r²SCAN+rVV10 by a mean 0.02 eV (1% of their mean size) and at most 0.15 eV, in 122 cases. It didn't repeat the formation energies.", "On lattice sites, a larger slab moved those differences in rev-vdW-DF2 by a mean 0.11 eV (13% of their mean size) and at most 0.53 eV, in 18 cases, and the formation energies by a mean 0.09 eV (5% of their mean size) and at most 0.59 eV, in 20 cases.", "Between the atoms, a larger slab moved those differences in rev-vdW-DF2 by a mean 0.08 eV (4% of their mean size) and at most 0.37 eV, in 9 cases, and the formation energies by a mean 0.05 eV (4% of their mean size) and at most 0.20 eV, in 9 cases.", "With three times the starts, on the same potential, 1 of 119 states and 1 of 15 tops were new or over 0.05 eV lower."], "sites": [{"site_under_the_outermost_atoms_Å": 0.0, "sublattice": "A", "the_guest_lies": "in the site", "formation_energy_eV": {"rev-vdW-DF2": -0.3, "RPBE": -0.27, "BEEF-vdW": -0.32, "r²SCAN+rVV10": -0.28, "range": "0.05 eV, 17% of their mean size", "signs": "agree"}, "energy_over_that_at_5.6_Å_eV": {"rev-vdW-DF2": -0.45, "RPBE": -0.49, "BEEF-vdW": -0.57, "r²SCAN+rVV10": -0.4, "range": "0.17 eV, 36% of their mean size", "signs": "agree"}, "in_rev-vdW-DF2": {"move_off_the_site_Å": 0.11, "height_over_the_clean_face's_outermost_atoms_Å": 0.11, "nearest_neighbours_Å": {"Si": [2.43], "Zr": [2.86, 2.86, 2.89, 2.9]}, "bader_charge_e": -0.69, "largest_move_of_a_film_atom_Å": 0.02, "it_and_its_neighbours_Å": "Ge 0.00 0.00 0.11; Si -0.21 -0.05 -2.32; Zr -2.17 1.42 -1.10; Zr -1.36 -2.21 -1.10; Zr 2.10 -1.43 -1.28; Zr 1.28 2.20 -1.28"}}, {"site_under_the_outermost_atoms_Å": 0.4, "sublattice": "B", "the_guest_lies": "in the site", "formation_energy_eV": {"rev-vdW-DF2": -0.34, "RPBE": -0.31, "BEEF-vdW": -0.36, "r²SCAN+rVV10": -0.32, "range": "0.05 eV, 15% of their mean size", "signs": "agree"}, "energy_over_that_at_5.3_Å_eV": {"rev-vdW-DF2": -0.42, "RPBE": -0.43, "BEEF-vdW": -0.5, "r²SCAN+rVV10": -0.36, "range": "0.14 eV, 33% of their mean size", "signs": "agree"}, "in_rev-vdW-DF2": {"move_off_the_site_Å": 0.14, "height_over_the_clean_face's_outermost_atoms_Å": -0.27, "nearest_neighbours_Å": {"Si": [2.58, 2.59], "Zr": [2.8, 2.96, 2.98]}, "bader_charge_e": -0.48, "largest_move_of_a_film_atom_Å": 0.02, "it_and_its_neighbours_Å": "Ge 0.00 0.00 -0.27; Si 1.09 -1.64 -1.93; Si 0.28 1.97 -1.93; Zr 2.61 0.59 -1.09; Zr -1.63 -2.26 -1.28; Zr -2.44 1.37 -1.28"}}, {"site_under_the_outermost_atoms_Å": 5.3, "sublattice": "B", "the_guest_lies": "in the site", "formation_energy_eV": {"rev-vdW-DF2": 0.08, "RPBE": 0.12, "BEEF-vdW": 0.14, "r²SCAN+rVV10": 0.03, "range": "0.11 eV, of values near zero", "signs": "too near zero to tell"}, "in_rev-vdW-DF2": {"move_off_the_site_Å": 0.01, "height_over_the_clean_face's_outermost_atoms_Å": -5.27, "nearest_neighbours_Å": {"Si": [2.64, 2.64, 2.66, 2.66], "Zr": [2.81, 2.85, 2.85, 2.85]}, "bader_charge_e": -0.57, "largest_move_of_a_film_atom_Å": 0.06, "it_and_its_neighbours_Å": "Ge 0.00 0.00 -5.27; Si -0.39 -2.01 -3.62; Si -1.21 1.65 -3.62; Si 0.41 2.01 -6.96; Si 1.23 -1.64 -6.96; Zr -2.67 -0.60 -4.61; Zr 2.29 -1.39 -4.31; Zr 1.48 2.24 -4.32; Zr -1.07 -0.24 -7.91"}}, {"site_under_the_outermost_atoms_Å": 5.6, "sublattice": "A", "the_guest_lies": "in the site", "formation_energy_eV": {"rev-vdW-DF2": 0.14, "RPBE": 0.22, "BEEF-vdW": 0.25, "r²SCAN+rVV10": 0.12, "range": "0.13 eV, 71% of their mean size", "signs": "agree"}, "in_rev-vdW-DF2": {"move_off_the_site_Å": 0.05, "height_over_the_clean_face's_outermost_atoms_Å": -5.6, "nearest_neighbours_Å": {"Si": [2.47, 2.54], "Zr": [2.72, 2.72, 2.73, 2.74, 2.98, 2.99]}, "bader_charge_e": -0.86, "largest_move_of_a_film_atom_Å": 0.07, "it_and_its_neighbours_Å": "Ge 0.00 0.00 -5.60; Si 2.21 0.49 -6.60; Si 0.72 0.16 -3.18; Zr -1.05 -2.14 -4.31; Zr -1.87 1.49 -4.31; Zr -0.26 1.85 -7.60; Zr 0.55 -1.78 -7.60; Zr 1.66 2.27 -4.61; Zr 2.48 -1.34 -4.61"}}], "run_times": ["rev-vdW-DF2 single points on a crystal at several volumes in VASP, 3 runs (2 to 6 atoms): 395 to 877 s each on 16 vCPUs (AMD EPYC).", "RPBE single points on a crystal at several volumes in VASP, 3 runs (2 to 6 atoms): 23 to 248 s each on 16 vCPUs (AMD EPYC, Intel Xeon).", "BEEF-vdW single points on a crystal at several volumes in VASP, 3 runs (2 to 6 atoms): 395 to 932 s each on 16 vCPUs (AMD EPYC, Intel Xeon).", "r²SCAN+rVV10 single points on a crystal at several volumes in VASP, 3 runs (2 to 6 atoms): 207 to 2,069 s each on 16 vCPUs (AMD EPYC).", "a search with the learned potential PET-MAD, 5 runs (48 atoms): 36 to 58 s each on 16 vCPUs (AMD EPYC).", "rev-vdW-DF2 relaxation of a slab in VASP, with the learned potential PET-MAD choosing the steps, 6 runs (48 atoms): 374 to 1,504 s each on 16 vCPUs (AMD EPYC, Intel Xeon).", "rev-vdW-DF2 single point on a slab in VASP, with Bader's charges by critic2, 5 runs (48 atoms): 431 to 2,809 s each on 16 vCPUs (AMD EPYC, Intel Xeon).", "RPBE, BEEF-vdW and r²SCAN+rVV10 single points on a slab in VASP, 5 runs (48 atoms): 1,363 to 4,987 s each on 16 vCPUs (AMD EPYC, Intel Xeon).", "rev-vdW-DF2 test for spin in VASP, 5 runs (48 atoms): 939 to 5,351 s each on 16 vCPUs (AMD EPYC, Intel Xeon)."]}